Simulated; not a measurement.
{"formula": "BaRhZn3", "space_group": "C2/m", "property": "electric field gradients and quadrupole couplings", "method": {"name": "r²SCAN", "program": "dft", "known_error": "In our tests on 74 crystals, 83 quadrupole couplings of various elements lay typically 10% from the measured ones, and within 25% four times in five, though small ones can be far off."}, "notes": ["The gradients are for atoms at rest. Vzz is the tensor's principal value of largest size. A coupling is the size of eQVzz/h, for the isotope's tabulated quadrupole moment Q (Stone, IAEA, INDC(NDS)-0833, 2021). A site's number counts its element's sites in the structure's order."], "caution": "Some of these results are doubtful; see the notes after them.", "structure": {"cell": {"a": 11.531, "b": 4.404, "c": 9.295, "beta": 112.31}, "sites": [["Ba", "4i", 0.3433, 0, 0.2238], ["Rh", "4i", 0.0982, 0, 0.3069], ["Zn", "2a", 0, 0, 0], ["Zn", "2c", 0, 0, 0.5], ["Zn", "4i", 0.2978, 0, 0.5673], ["Zn", "4i", 0.413, 0, 0.8603]], "relaxed_in": "r²SCAN", "starting_structure": "a calculated one from the Alexandria database"}, "values": {"sites": {"Ba": {"Vzz_1e21_V_per_m2": -13.3, "asymmetry": 0.24, "isotope": "137Ba", "quadrupole_coupling_size_MHz": 75.8, "highest_NQR_line_MHz": 38.3}, "Rh": {"Vzz_1e21_V_per_m2": 7.85, "asymmetry": 0.0}, "Zn1": {"Vzz_1e21_V_per_m2": 8.39, "asymmetry": 0.8, "Vzz_axis": "along a", "isotope": "67Zn", "quadrupole_coupling_size_MHz": 24.7, "highest_NQR_line_MHz": 6.77}, "Zn2": {"Vzz_1e21_V_per_m2": -11.8, "asymmetry": 0.03, "Vzz_axis": "towards a neighbouring Rh", "isotope": "67Zn", "quadrupole_coupling_size_MHz": 34.7, "highest_NQR_line_MHz": 10.4}, "Zn3": {"Vzz_1e21_V_per_m2": 9.65, "asymmetry": 0.06, "Vzz_axis": "at 65° to its shortest bond (to Zn)", "isotope": "67Zn", "quadrupole_coupling_size_MHz": 28.5, "highest_NQR_line_MHz": 8.53}, "Zn4": {"Vzz_1e21_V_per_m2": 8.47, "asymmetry": 0.38, "Vzz_axis": "along a", "isotope": "67Zn", "quadrupole_coupling_size_MHz": 25.0, "highest_NQR_line_MHz": 7.29}}}, "ground_state": {"method": "r²SCAN", "program": "dft", "energy_above_hull_meV_per_atom": 57, "magnetic_order": "none"}, "notes_on_the_results": {"notes": ["At Ba and Rh, a coarser mesh of k-points may change the gradient by up to a quarter, or by 0.04 × 10²¹ V/m² where it is small.", "The remaining notes are on the crystal's structure and ground state.", "The crystal lies 57 meV per atom above another structure of this formula, one from OQMD in space group Imma."]}, "run_times": {"this_property": ["r²SCAN single point with electric field gradients, 2 runs (10 atoms): 24 s (1,920 k-points) and 25 s (972 k-points) on 16 vCPUs."]}}